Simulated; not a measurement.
{"material": "amorphous As₂₈Ge₂₅Se₄₇", "family": "selector and phase-change alloys", "design": {"base": "Se", "second": "Ge", "second_percent": 25, "third": "As", "third_percent": 28, "fourth": null, "fourth_percent": 0}, "nominal_atomic_percent": {"As": 28.0, "Ge": 25.0, "Se": 47.0}, "method": "One cell of this glass, which learned potentials quenched from the melt and DFT then relaxed. One cell's values scatter about the glass's. The melts were cooled under a load, which was chosen to bring six trial glasses near their measured densities. So fast a quench leaves more disorder than a real glass has, and the composition may really crystallise or unmix. VASP then calculated the cells in r²SCAN+rVV10 at one k-point, without spin. A cell counts as relaxed if no force is over 0.15 eV/Å. A learned potential proposes how the ions follow a strain or a field, and directions in which it slides are pinned. That can leave one cell's modulus a fifth too high. The moduli are Voigt's averages, an upper bound. Neighbours are counted within 0.4 Å of the sum of their covalent radii but not across four-membered rings, and their means are over the atoms. The mean bond length averages each kind of bond's median. The formation energy is from the elements' crystals and molecules, whose runs had their own cutoff and k-meshes, with no correction. The electrons' responses are plain r²SCAN's. The spectrum is of independent electrons on a finer mesh, with the empty bands raised by HSE06's shift. Tauc's line is fitted where α is 100,000 to 400,000 per cm. The index is at 1550 nm, from that spectrum alone. The index leaves out the defects' absorption, below the Tauc gap or under 0.25 eV in r²SCAN. A nearly gapless cell's index can be a fifth from the others'.", "check_against_measurements": {"summary": "Against measurements on chalcogenide films and glasses, this method's mean error, and its root-mean-square error in a change, were: density 3% low and 4% (32 cases, and 1 with no value); Young's modulus 14% low and 20% (32 cases); index 7% high and 11% (18 cases); dielectric constant κ 4% high and 24% (8 cases, and 2 with no value); Tauc gap 22% low and 29% (27 cases). Over amorphous materials of all sorts, they were 1% high and 2% for 50 bond lengths, and 1% high and 13% for 53 coordination numbers. Between like materials the Tauc gap did no better than predicting no change. There were too few cases to judge dielectric constant κ. No formation energy or thermal conductivity was compared.", "properties": {"density": {"bar": "met", "least_change_taken_as_resolved": "10%"}, "Young's modulus": {"bar": "missed, with an error in a change of 20%, against a bar of 13% and 44% for predicting no change", "least_change_taken_as_resolved": "22%"}, "refractive index": {"bar": "missed, with an error in a change of 11%, against a bar of 3.5% and 22% for predicting no change", "least_change_taken_as_resolved": "13%"}, "mean bond length": {"bar": "missed, with an error in a change of 2.7% among films, against a bar of 2% and 22% for predicting no change", "least_change_taken_as_resolved": "4%"}, "mean coordination number": {"bar": "missed, with an error in a change of 13% (15% among films), against a bar of 10% and 69% for predicting no change", "least_change_taken_as_resolved": "17%"}}, "failed": {"Tauc gap, between like materials": "an error in a change of 29%, against a bar of 9% and 24% for predicting no change"}}, "atoms_in_the_cell": {"As": 28, "Ge": 25, "Se": 47}, "density_g_per_cm3": 4.375, "youngs_modulus_gpa": 22.241, "mean_coordination": 2.76, "mean_bond_length_angstrom": 2.427, "formation_energy_ev_per_atom": -0.081, "bulk_modulus_gpa": 14.603, "shear_modulus_gpa": 8.924, "failures": [], "structure_from_the_learned_potential": {"cubic_cell_side_angstrom": 14.19, "positions_angstrom": {"As": [[13.141, 7.469, 1.232], [9.225, 13.691, 9.143], [9.438, 13.363, 1.283], [6.385, 2.73, 5.259], [10.583, 5.422, 7.125], [11.378, 1.779, 13.859], [11.671, 13.553, 0.188], [7.769, 0.988, 6.302], [4.88, 1.905, 3.398], [4.034, 13.568, 1.131], [5.871, 13.895, 7.252], [3.833, 0.915, 6.622], [4.279, 7.665, 4.926], [0.323, 1.728, 9.253], [11.398, 12.226, 12.292], [13.71, 1.98, 11.55], [6.202, 10.251, 1.163], [6.159, 9.255, 4.83], [13.218, 13.855, 8.811], [3.676, 14.162, 4.37], [11.176, 7.51, 13.892], [12.77, 6.98, 12.042], [11.287, 0.39, 10.209], [5.835, 13.013, 4.067], [6.169, 0.231, 2.065], [8.144, 1.732, 8.747], [9.071, 1.565, 0.549], [12.476, 12.029, 6.05]], "Ge": [[5.883, 0.788, 9.453], [14.06, 6.981, 4.524], [8.44, 5.844, 12.673], [5.072, 6.478, 6.931], [10.463, 12.149, 4.558], [7.196, 5.665, 4.146], [2.409, 0.546, 9.855], [10.475, 5.792, 9.546], [14.097, 12.591, 0.651], [9.375, 10.237, 7.193], [1.659, 6.16, 7.652], [5.729, 9.599, 8.656], [2.561, 13.249, 11.949], [0.335, 1.878, 1.793], [1.441, 4.991, 1.999], [2.691, 8.556, 10.026], [13.664, 8.189, 8.624], [5.065, 10.821, 3.243], [2.269, 11.11, 0.448], [11.497, 8.861, 4.389], [2.023, 2.474, 14.12], [13.968, 9.156, 12.297], [8.238, 13.606, 11.393], [6.848, 7.052, 0.703], [10.574, 2.522, 9.34]], "Se": [[8.227, 5.45, 10.342], [2.715, 10.551, 2.861], [11.89, 6.661, 3.32], [13.725, 9.246, 5.144], [11.286, 7.914, 10.35], [3.489, 4.71, 7.223], [10.191, 0.023, 3.44], [5.247, 7.313, 9.15], [4.854, 8.272, 1.056], [0.985, 3.292, 3.581], [8.19, 1.556, 12.507], [1.727, 8.874, 13.629], [14.037, 5.414, 6.24], [3.322, 4.312, 0.742], [4.83, 11.63, 13.928], [0.548, 6.094, 9.721], [4.197, 10.597, 10.096], [13.861, 5.391, 0.42], [12.232, 2.501, 1.773], [10.336, 5.214, 13.96], [9.025, 11.715, 12.574], [0.358, 10.082, 10.201], [11.61, 4.073, 10.772], [0.676, 13.914, 2.573], [4.129, 2.267, 9.925], [9.813, 8.236, 5.938], [5.936, 13.213, 11.044], [7.986, 8.144, 13.126], [1.726, 7.072, 3.051], [4.887, 5.699, 3.652], [8.226, 7.271, 2.691], [0.251, 13.872, 12.584], [8.048, 3.518, 3.7], [8.437, 11.829, 5.756], [7.382, 5.927, 6.548], [12.455, 0.177, 6.587], [3.805, 0.907, 13.402], [6.603, 4.908, 13.903], [10.751, 10.484, 2.835], [2.697, 13.395, 7.873], [4.984, 10.443, 6.564], [2.021, 8.491, 7.472], [11.499, 10.998, 7.995], [11.064, 3.12, 7.092], [1.344, 3.436, 12.068], [8.097, 9.864, 9.154], [12.281, 10.361, 13.575]]}}, "structure_relaxed_by_dft": {"cubic_cell_side_angstrom": 14.251, "positions_angstrom": {"As": [[13.665, 7.572, 1.354], [9.118, 14.051, 9.181], [9.572, 13.225, 0.991], [6.256, 2.807, 5.227], [10.573, 5.328, 7.47], [11.155, 1.755, 13.596], [11.76, 13.668, 14.047], [7.572, 1.003, 6.264], [4.751, 2.012, 3.384], [4.249, 13.547, 0.886], [5.548, 13.978, 7.005], [3.499, 0.963, 6.451], [4.292, 7.832, 4.857], [0.128, 1.874, 9.131], [11.344, 12.615, 11.836], [13.584, 2.221, 11.416], [6.424, 10.444, 1.168], [6.227, 9.352, 4.764], [13.081, 14.012, 8.84], [3.434, 0.045, 4.153], [11.442, 7.732, 0.069], [12.76, 7.337, 12.275], [11.191, 0.454, 10.37], [5.626, 13.164, 4.053], [6.123, 0.375, 2.102], [7.918, 1.949, 8.634], [9.024, 1.395, 0.586], [12.483, 12.218, 6.016]], "Ge": [[5.733, 0.85, 9.153], [13.998, 6.776, 4.719], [8.765, 5.912, 12.879], [5.107, 6.554, 6.798], [10.527, 12.112, 4.446], [7.157, 5.738, 3.987], [2.198, 0.597, 9.818], [11.081, 6.041, 9.691], [0.639, 12.129, 0.311], [9.434, 10.35, 7.17], [1.675, 6.138, 7.766], [5.863, 9.671, 8.598], [2.619, 13.231, 11.783], [0.207, 1.425, 1.555], [1.297, 4.619, 2.145], [2.977, 8.418, 10.091], [13.913, 8.354, 8.93], [5.065, 10.916, 3.166], [2.734, 10.596, 0.461], [11.534, 8.718, 4.558], [1.922, 2.206, 14.075], [14.091, 9.325, 12.633], [8.022, 13.882, 11.369], [7.012, 7.254, 0.631], [10.016, 2.997, 10.49]], "Se": [[8.829, 5.467, 10.475], [2.722, 10.514, 2.952], [11.884, 6.552, 3.565], [13.79, 9.091, 5.271], [11.368, 8.327, 10.561], [3.538, 4.778, 7.152], [10.396, 14.084, 3.158], [5.475, 7.344, 9.026], [5.017, 8.535, 0.645], [0.745, 2.742, 3.506], [7.615, 1.439, 12.911], [1.512, 8.414, 14.09], [14.082, 5.261, 6.482], [3.184, 3.995, 0.848], [5.801, 12.166, 13.871], [0.632, 6.118, 9.893], [4.315, 10.549, 10.102], [13.784, 5.305, 0.685], [12.3, 2.422, 1.372], [10.554, 5.453, 0.138], [9.043, 11.976, 12.321], [0.689, 10.132, 10.58], [12.108, 4.262, 11.296], [0.34, 13.448, 2.33], [3.953, 2.273, 9.818], [9.878, 8.213, 6.182], [5.821, 13.323, 10.763], [8.328, 8.251, 13.147], [1.7, 6.629, 3.34], [4.853, 5.889, 3.507], [8.257, 7.443, 2.717], [0.398, 13.72, 12.751], [7.851, 3.524, 3.539], [8.494, 11.901, 5.678], [7.358, 5.904, 6.379], [12.104, 0.255, 6.692], [3.819, 0.857, 13.243], [6.809, 5.054, 13.992], [10.842, 10.29, 2.921], [2.412, 13.51, 7.779], [5.02, 10.487, 6.543], [2.09, 8.483, 7.612], [11.572, 11.089, 7.945], [10.957, 3.111, 8.108], [1.282, 3.431, 12.146], [8.159, 10.139, 9.155], [12.897, 10.74, 14.136]]}}, "run_times": ["melt and quench on a learned NEP in LAMMPS, and an anneal on PET-MAD-S 1.6, 6 runs (100 atoms): 1,030 to 1,345 s each on 4 vCPUs (AMD EPYC).", "r²SCAN+rVV10 relaxation in VASP, 6 runs (100 atoms): 413 to 2,375 s each on 16 vCPUs (AMD EPYC, Intel Xeon).", "r²SCAN response to a field in VASP, with no result: 105 s on 16 vCPUs (AMD EPYC).", "r²SCAN+rVV10 elastic constants in VASP, 6 runs (100 atoms): 961 to 1,652 s each on 16 vCPUs (AMD EPYC, Intel Xeon).", "HSE06 levels in VASP, 4 runs (100 atoms): 191 to 255 s each on 16 vCPUs (AMD EPYC, Intel Xeon).", "r²SCAN optical spectrum in VASP, 4 runs (100 atoms): 393 to 1,103 s each on 16 vCPUs (AMD EPYC).", "r²SCAN response to a field in VASP, 3 runs (100 atoms): 1,775 to 3,276 s each on 16 vCPUs (AMD EPYC).", "r²SCAN+rVV10 force constants in VASP, 3 runs (100 atoms): 617 to 735 s each on 16 vCPUs (AMD EPYC, Intel Xeon)."]}